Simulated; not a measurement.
{"formula": "Cs3Y(PO4)2", "space_group": "P2_1", "property": "point defect", "of": {"defect": "Y on Cs's site", "site_is_one_of": [["Cs", "2a", 0.0099, 0, 0.2952], ["Cs", "2a", 0.0315, 0.35, 0.1659], ["Cs", "2a", 0.2728, 0.0624, 0.0662], ["Cs", "2a", 0.2811, 0.4776, 0.5184], ["Cs", "2a", 0.332, 0.5965, 0.9572], ["Cs", "2a", 0.4768, 0.8974, 0.7207]]}, "method": {"name": "HSE06 supercell at one k-point, with the atoms held where r²SCAN left them after a search in PBEsol, and corrected for its size", "program": "VASP 6.6.1, with our DFT code for the band gap and the permittivities, and pydefect 0.10.1 for the correction"}, "notes": ["Only the nearest neighbours are listed, so longer bonds may be left out.", "The remaining notes are on the crystal's structure and ground state.", "The gap in r²SCAN is typically 20 to 30% too narrow, by our tests."], "caution": "Some of these results are doubtful; see the notes after them.", "structure": {"cell": {"a": 10.253, "b": 10.378, "c": 10.591, "beta": 107.64}, "sites": [["Cs", "2a", 0.0099, 0, 0.2952], ["Cs", "2a", 0.0315, 0.35, 0.1659], ["Cs", "2a", 0.2728, 0.0624, 0.0662], ["Cs", "2a", 0.2811, 0.4776, 0.5184], ["Cs", "2a", 0.332, 0.5965, 0.9572], ["Cs", "2a", 0.4768, 0.8974, 0.7207], ["Y", "2a", 0.1587, 0.1453, 0.6628], ["Y", "2a", 0.3428, 0.79, 0.3361], ["P", "2a", 0.0978, 0.6704, 0.1491], ["P", "2a", 0.1334, 0.7984, 0.5762], ["P", "2a", 0.3627, 0.1351, 0.4261], ["P", "2a", 0.3991, 0.2735, 0.8464], ["O", "2a", 0.0119, 0.2486, 0.4992], ["O", "2a", 0.0228, 0.1529, 0.7928], ["O", "2a", 0.0565, 0.616, 0.0089], ["O", "2a", 0.1149, 0.9369, 0.6248], ["O", "2a", 0.1422, 0.8146, 0.1547], ["O", "2a", 0.201, 0.7119, 0.6939], ["O", "2a", 0.2185, 0.8039, 0.4783], ["O", "2a", 0.2282, 0.6024, 0.2411], ["O", "2a", 0.2672, 0.3391, 0.7559], ["O", "2a", 0.2795, 0.1238, 0.5238], ["O", "2a", 0.2908, 0.2207, 0.3088], ["O", "2a", 0.3634, 0.1266, 0.8314], ["O", "2a", 0.3854, 0.9982, 0.3764], ["O", "2a", 0.434, 0.3152, 0.9904], ["O", "2a", 0.4785, 0.8002, 0.2072], ["O", "2a", 0.4942, 0.6908, 0.4988]], "relaxed_in": "r²SCAN", "starting_structure": "a measured one from the Crystallography Open Database"}, "values": {"host_band_gap_eV": 6.26, "stable_charges": [2, 1, 0], "further_charges_may_be_stable": true, "transition_levels": [{"charges": "+2/+1", "above_valence_band_eV": 4.92, "below_conduction_band_eV": 1.34}, {"charges": "+1/0", "above_valence_band_eV": 5.42, "below_conduction_band_eV": 0.84}]}, "ground_state": {"method": "r²SCAN", "program": "our DFT code", "energy_above_hull_meV_per_atom": 0, "magnetic_order": "none"}, "notes_on_the_results": {"notes": ["Charges from +2 to 0 were calculated, in a supercell of 56 atoms whose images lie 10.3 Å apart. There, at one mean-value k-point, away from Γ, VASP relaxed 13 defect structures with PBEsol, and then, with r²SCAN, the best at each charge that the defect held. A relaxation stops, often at its first step in the second functional, once it is predicted to gain under 4 meV more in the first or 8 meV in the second, and that gain is counted. One that runs out of steps may have up to 50 meV left. The size correction (after Kumagai and Oba) uses a static permittivity of 7.4 to 8.8 by axis. Of the six sites that Cs has, only three were calculated.", "VASP then ran HSE06 on three of the defect's structures and on the perfect cell, with the atoms held. Those are the states that were stable in r²SCAN or might become so, and the hybrid hasn't tested any other charge. The valence-band top is the perfect cell's highest level, moved by r²SCAN's step from its k-point to the true top, and the gap of 6.3 eV is HSE06's by our DFT code.", "As the Fermi level rises through the gap, the defect's charge goes from +2 to +1, then 0. (+2/+1) lies 4.92 eV above the valence-band top and 1.34 eV below the conduction-band bottom. (+1/0) lies 5.42 eV above the valence-band top and 0.84 eV below the conduction-band bottom. No negative state was found to be stable in the gap.", "Counting from the valence-band top, the study from r²SCAN's energies, in the same gap, has (+2/+1) at 4.85 eV; (+1/0) at 5.37 eV.", "At a charge of +2, it has 5 O at 2.21 to 2.44 Å and 1 P at 3.00 Å, where Cs had 8 O at 2.96 to 3.48 Å and 1 P at 3.44 Å (of which 3 O are now 3.72 to 3.89 Å away), and lies 0.4 Å off the site, and 2 O atoms have moved 1.4 to 1.6 Å off their sites. At a charge of +1, with one unpaired electron and 64% of the atoms' spin on one Y, it has 5 O at 2.25 to 2.44 Å and 1 P at 3.00 Å, where Cs had 8 O at 2.96 to 3.48 Å and 1 P at 3.44 Å (of which 3 O are now 3.82 to 4.12 Å away), and lies 0.8 Å off the site, and one O atom has moved 1.7 Å towards the defect's site. At a charge of 0, it has 4 O at 2.21 to 3.44 Å and 1 P at 3.36 Å, where Cs had 8 O at 2.96 to 3.48 Å and 1 P at 3.44 Å (of which 4 O are now 3.51 to 4.41 Å away), and lies 1.0 Å off the site, and one O atom has moved 1.2 Å towards the defect's site.", "It didn't settle on every site, so a lower one may have been missed. No run was made at a negative charge, since the search stops where PBEsol shows no level of the defect's own for more electrons, so such a state isn't ruled out.", "HSE06 often makes so wide a gap too narrow, by a few tenths of an eV or, in the widest, by over 2 eV, so levels may lie further from one edge or both than is given, and one just inside the true gap may be missed."], "on_the_method": {"known_error": "This sort of defect wasn't checked systematically, but donors' levels deeper than 0.1 eV were 0.3 eV from measured ones on average, and anion vacancies' 0.5 eV."}}, "run_times": {"this_property": ["Our DFT code, r²SCAN single point (56 atoms, 12 k-points): 16 s on 16 vCPUs (AMD EPYC).", "Our DFT code, HSE06 single point with band energies (56 atoms, 6 k-points, bands at 1 k-point): 6.7 min on 32 vCPUs (Intel Xeon).", "Our DFT code, r²SCAN single point with band energies (56 atoms, 3×3×3 k-mesh, bands at 4 k-points): 20 s on 16 vCPUs (AMD EPYC).", "Our DFT code, r²SCAN DFPT Γ-point phonons, permittivity and Born charges with their ground state (56 atoms, 12 k-points, further k-points of its own for the field's response): 5.5 min on 16 vCPUs (AMD EPYC).", "pydefect, finite-size charge corrections, 12 runs: 2 to 3 s each on 4 vCPUs, summing to 27 s.", "Its runs, timed or not, include those on the perfect crystal, and the semilocal search for the defect's structures."]}}